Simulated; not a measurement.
{"series": "A free film of a compound in the phase monoclinic (P2₁/c) with (011) faces, 8 layers of cations thick, at -1.5% biaxial strain, bare", "what_changes": "the compound", "about": "These values are gathered from the members' own records, and the series may have further members that aren't given here. A pair of members is compared in the methods that have both. The methods disagree on it if two put it in opposite orders, each by more than any stated margin, and it's otherwise too close to tell if one is within that margin. Signs are counted likewise. A percentage is null where the mean size is within the margin. Agreement between methods doesn't show that they're right.", "quantities": [{"quantity": "the mean surface energy of its two faces, in J/m²", "methods_and_checks": ["Single points, in VASP unless another code is named, on r²SCAN+rVV10 structures that the learned potential PET-MAD searched, at 0 K with static nuclei. One-shot HSE06 is HSE06's energy and levels on r²SCAN+rVV10's orbitals, without self-consistency. r²SCAN+rVV10's bare surface energies, as means over Wulff shapes, against 17 measured on oxides, nearly all by calorimetry on powders: 28% off on average (our mark is 25%), and 7 are too large in size; the changes between them are 79% off (mark 50%), and 37 of 49 go the right way. This missed our marks. The measurements disagree too: monoclinic ZrO2 has 3.45 J/m² by its heat of solution (Radha et al., 2009), and 1.93 by that of adsorbing water (Drazin and Castro, 2015). r²SCAN+rVV10's shifts of the outer atoms, against 18 from diffraction on TiO2, Al2O3, MgO and ZnO: 64% off on average (our mark is 40%), and 12 are too large in size; 16 of 18 have the right sign. This missed our marks. A search with twice the effort, from another seed, found a lower form, by over 0.02 J/m², in 0 of 40 bare films that keep their phase. The largest gain was 0.00 J/m², or 0% of their mean surface energy. The records give the forms so found, but a film with no such start may have missed as much."], "members": [{"member": "HfO2", "r²SCAN+rVV10": 2.025, "r²SCAN": 1.78, "PBEsol": 1.666, "LDA": 1.917, "one-shot HSE06": 1.647, "HSE06": 1.643}, {"member": "ZrO2", "r²SCAN+rVV10": 1.817, "r²SCAN": 1.591, "PBEsol": 1.508, "LDA": 1.764, "one-shot HSE06": 1.502, "HSE06": 1.502}, {"member": "Hf0.5Zr0.5O2", "r²SCAN+rVV10": 1.915, "r²SCAN": 1.679, "PBEsol": 1.583, "LDA": 1.839, "one-shot HSE06": 1.569, "HSE06": 1.567}], "agreement": {"margin": 0.02, "all methods": {"on_each_member's_sign": {"agree": 3, "disagree": 0}, "on_each_pair's_order": {"agree": 3, "disagree": 0}}, "r²SCAN against r²SCAN+rVV10": {"on_each_member's_sign": {"agree": 3, "disagree": 0}, "on_each_pair's_order": {"agree": 3, "disagree": 0}, "mean_difference": -0.236, "mean_absolute_difference_as_percent_of_the_mean_size": 12.3, "mean_absolute_difference_in_changes_between_members_as_percent_of_their_mean_size": 9.1}, "PBEsol against r²SCAN+rVV10": {"on_each_member's_sign": {"agree": 3, "disagree": 0}, "on_each_pair's_order": {"agree": 3, "disagree": 0}, "mean_difference": -0.333, "mean_absolute_difference_as_percent_of_the_mean_size": 17.4, "mean_absolute_difference_in_changes_between_members_as_percent_of_their_mean_size": 24.0}, "LDA against r²SCAN+rVV10": {"on_each_member's_sign": {"agree": 3, "disagree": 0}, "on_each_pair's_order": {"agree": 3, "disagree": 0}, "mean_difference": -0.079, "mean_absolute_difference_as_percent_of_the_mean_size": 4.1, "mean_absolute_difference_in_changes_between_members_as_percent_of_their_mean_size": 26.4}, "one-shot HSE06 against r²SCAN+rVV10": {"on_each_member's_sign": {"agree": 3, "disagree": 0}, "on_each_pair's_order": {"agree": 3, "disagree": 0}, "mean_difference": -0.346, "mean_absolute_difference_as_percent_of_the_mean_size": 18.0, "mean_absolute_difference_in_changes_between_members_as_percent_of_their_mean_size": 30.3}, "HSE06 against r²SCAN+rVV10": {"on_each_member's_sign": {"agree": 3, "disagree": 0}, "on_each_pair's_order": {"agree": 3, "disagree": 0}, "mean_difference": -0.348, "mean_absolute_difference_as_percent_of_the_mean_size": 18.2, "mean_absolute_difference_in_changes_between_members_as_percent_of_their_mean_size": 32.2}}}, {"quantity": "the film's energy over the compound's usual crystal, in meV per cation", "methods_and_checks": ["Single points, in VASP unless another code is named, on r²SCAN+rVV10 structures that the learned potential PET-MAD searched, at 0 K with static nuclei. One-shot HSE06 is HSE06's energy and levels on r²SCAN+rVV10's orbitals, without self-consistency. r²SCAN+rVV10's bare surface energies, as means over Wulff shapes, against 17 measured on oxides, nearly all by calorimetry on powders: 28% off on average (our mark is 25%), and 7 are too large in size; the changes between them are 79% off (mark 50%), and 37 of 49 go the right way. This missed our marks. The measurements disagree too: monoclinic ZrO2 has 3.45 J/m² by its heat of solution (Radha et al., 2009), and 1.93 by that of adsorbing water (Drazin and Castro, 2015). r²SCAN+rVV10's shifts of the outer atoms, against 18 from diffraction on TiO2, Al2O3, MgO and ZnO: 64% off on average (our mark is 40%), and 12 are too large in size; 16 of 18 have the right sign. This missed our marks. A search with twice the effort, from another seed, found a lower form, by over 0.02 J/m², in 0 of 40 bare films that keep their phase. The largest gain was 0.00 J/m², or 0% of their mean surface energy. The records give the forms so found, but a film with no such start may have missed as much."], "members": [{"member": "HfO2", "r²SCAN+rVV10": 588.2, "r²SCAN": 526.9, "PBEsol": 488.5, "LDA": 542.0, "one-shot HSE06": 488.6, "HSE06": 487.8}, {"member": "ZrO2", "r²SCAN+rVV10": 537.0, "r²SCAN": 479.2, "PBEsol": 444.8, "LDA": 503.4, "one-shot HSE06": 450.0, "HSE06": 450.3}, {"member": "Hf0.5Zr0.5O2", "r²SCAN+rVV10": 561.1, "r²SCAN": 501.2, "PBEsol": 465.2, "LDA": 522.1, "one-shot HSE06": 467.6, "HSE06": 467.2}], "agreement": {"margin": 3.0, "all methods": {"on_each_member's_sign": {"agree": 3, "disagree": 0}, "on_each_pair's_order": {"agree": 3, "disagree": 0}}, "r²SCAN against r²SCAN+rVV10": {"on_each_member's_sign": {"agree": 3, "disagree": 0}, "on_each_pair's_order": {"agree": 3, "disagree": 0}, "mean_difference": -59.7, "mean_absolute_difference_as_percent_of_the_mean_size": 10.6, "mean_absolute_difference_in_changes_between_members_as_percent_of_their_mean_size": 6.8}, "PBEsol against r²SCAN+rVV10": {"on_each_member's_sign": {"agree": 3, "disagree": 0}, "on_each_pair's_order": {"agree": 3, "disagree": 0}, "mean_difference": -95.9, "mean_absolute_difference_as_percent_of_the_mean_size": 17.1, "mean_absolute_difference_in_changes_between_members_as_percent_of_their_mean_size": 14.6}, "LDA against r²SCAN+rVV10": {"on_each_member's_sign": {"agree": 3, "disagree": 0}, "on_each_pair's_order": {"agree": 3, "disagree": 0}, "mean_difference": -39.6, "mean_absolute_difference_as_percent_of_the_mean_size": 7.0, "mean_absolute_difference_in_changes_between_members_as_percent_of_their_mean_size": 24.6}, "one-shot HSE06 against r²SCAN+rVV10": {"on_each_member's_sign": {"agree": 3, "disagree": 0}, "on_each_pair's_order": {"agree": 3, "disagree": 0}, "mean_difference": -93.4, "mean_absolute_difference_as_percent_of_the_mean_size": 16.6, "mean_absolute_difference_in_changes_between_members_as_percent_of_their_mean_size": 24.6}, "HSE06 against r²SCAN+rVV10": {"on_each_member's_sign": {"agree": 3, "disagree": 0}, "on_each_pair's_order": {"agree": 3, "disagree": 0}, "mean_difference": -93.7, "mean_absolute_difference_as_percent_of_the_mean_size": 16.7, "mean_absolute_difference_in_changes_between_members_as_percent_of_their_mean_size": 26.8}}}, {"quantity": "the film's gap, in eV", "methods_and_checks": ["Single points, in VASP unless another code is named, on r²SCAN+rVV10 structures that the learned potential PET-MAD searched, at 0 K with static nuclei. One-shot HSE06 is HSE06's energy and levels on r²SCAN+rVV10's orbitals, without self-consistency. The crystals' ionisation energies in HSE06, one-shot or self-consistent, against 9 from photoemission on oxides and GaN: 7% off on average (our mark is 10%), and 3 are too large in size; the changes between them are 71% off (mark 50%), and 24 of 27 go the right way. This missed our marks. A search with twice the effort, from another seed, found a lower form, by over 0.02 J/m², in 0 of 40 bare films that keep their phase. The largest gain was 0.00 J/m², or 0% of their mean surface energy. The records give the forms so found, but a film with no such start may have missed as much. One-shot gaps are wider than self-consistent ones by 10% in TiO2, 32% in CeO2, and within 5% of them in our other compounds that had both."], "members": [{"member": "HfO2", "r²SCAN+rVV10": 4.57, "one-shot HSE06": 5.79, "HSE06": 5.68}, {"member": "ZrO2", "r²SCAN+rVV10": 4.21, "one-shot HSE06": 5.41, "HSE06": 5.32}, {"member": "Hf0.5Zr0.5O2", "r²SCAN+rVV10": 4.28, "one-shot HSE06": 5.49, "HSE06": 5.38}], "agreement": {"margin": 0.05, "all methods": {"on_each_member's_sign": {"agree": 3, "disagree": 0}, "on_each_pair's_order": {"agree": 3, "disagree": 0}}, "one-shot HSE06 against r²SCAN+rVV10": {"on_each_member's_sign": {"agree": 3, "disagree": 0}, "on_each_pair's_order": {"agree": 3, "disagree": 0}, "mean_difference": 1.21, "mean_absolute_difference_as_percent_of_the_mean_size": 27.8, "mean_absolute_difference_in_changes_between_members_as_percent_of_their_mean_size": 5.6}, "HSE06 against r²SCAN+rVV10": {"on_each_member's_sign": {"agree": 3, "disagree": 0}, "on_each_pair's_order": {"agree": 3, "disagree": 0}, "mean_difference": 1.11, "mean_absolute_difference_as_percent_of_the_mean_size": 25.4, "mean_absolute_difference_in_changes_between_members_as_percent_of_their_mean_size": 2.8}}}, {"quantity": "the crystal's ionisation energy through the film's faces, as their mean, in eV", "methods_and_checks": ["Single points, in VASP unless another code is named, on r²SCAN+rVV10 structures that the learned potential PET-MAD searched, at 0 K with static nuclei. One-shot HSE06 is HSE06's energy and levels on r²SCAN+rVV10's orbitals, without self-consistency. The crystals' ionisation energies in HSE06, one-shot or self-consistent, against 9 from photoemission on oxides and GaN: 7% off on average (our mark is 10%), and 3 are too large in size; the changes between them are 71% off (mark 50%), and 24 of 27 go the right way. This missed our marks. A search with twice the effort, from another seed, found a lower form, by over 0.02 J/m², in 0 of 40 bare films that keep their phase. The largest gain was 0.00 J/m², or 0% of their mean surface energy. The records give the forms so found, but a film with no such start may have missed as much. One-shot gaps are wider than self-consistent ones by 10% in TiO2, 32% in CeO2, and within 5% of them in our other compounds that had both."], "members": [{"member": "HfO2", "r²SCAN+rVV10": 7.25, "one-shot HSE06": 7.99, "HSE06": 7.96}, {"member": "ZrO2", "r²SCAN+rVV10": 7.27, "one-shot HSE06": 8.01, "HSE06": 7.97}, {"member": "Hf0.5Zr0.5O2", "r²SCAN+rVV10": 7.29, "one-shot HSE06": 8.02, "HSE06": 7.99}], "agreement": {"margin": 0.05, "all methods": {"on_each_member's_sign": {"agree": 3, "disagree": 0}, "on_each_pair's_order": {"agree": 0, "disagree": 0, "too_close_to_tell": 3}}, "one-shot HSE06 against r²SCAN+rVV10": {"on_each_member's_sign": {"agree": 3, "disagree": 0}, "on_each_pair's_order": {"agree": 0, "disagree": 0, "too_close_to_tell": 3}, "mean_difference": 0.737, "mean_absolute_difference_as_percent_of_the_mean_size": 10.1, "mean_absolute_difference_in_changes_between_members_as_percent_of_their_mean_size": null}, "HSE06 against r²SCAN+rVV10": {"on_each_member's_sign": {"agree": 3, "disagree": 0}, "on_each_pair's_order": {"agree": 0, "disagree": 0, "too_close_to_tell": 3}, "mean_difference": 0.703, "mean_absolute_difference_as_percent_of_the_mean_size": 9.7, "mean_absolute_difference_in_changes_between_members_as_percent_of_their_mean_size": null}}}, {"quantity": "the mean surface stress, in N/m", "methods_and_checks": ["Single points, in VASP unless another code is named, on r²SCAN+rVV10 structures that the learned potential PET-MAD searched, at 0 K with static nuclei. One-shot HSE06 is HSE06's energy and levels on r²SCAN+rVV10's orbitals, without self-consistency. It hasn't been checked against measurements. A search with twice the effort, from another seed, found a lower form, by over 0.02 J/m², in 0 of 40 bare films that keep their phase. The largest gain was 0.00 J/m², or 0% of their mean surface energy. The records give the forms so found, but a film with no such start may have missed as much."], "members": [{"member": "HfO2", "r²SCAN+rVV10": 2.65}, {"member": "ZrO2", "r²SCAN+rVV10": 2.82}, {"member": "Hf0.5Zr0.5O2", "r²SCAN+rVV10": 2.82}]}]}